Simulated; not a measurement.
{"material": "amorphous SiO₂/largely crystalline HfO₂ with an oxide layer of 75% Al and 25% La", "family": "dipole layers between amorphous silica and largely crystalline hafnia", "design": {"dopant": "Al", "codopant": "La", "share": 25}, "added_cations_1e14_per_cm2": {"Al": 5.44, "La": 1.81}, "method": "Learned potentials made this structure. NEP89 quenched the two films, and PET-MAD relaxed them, and then, with every mass set to 25 u, melted the middle of the stack at 5000 K, held it at 3200 K for 4.5 ps, cooled it to 1400 K in 9 ps and then to 100 K, and relaxed it. r²SCAN at 500 eV (PAW, Γ point, dipole correction) then relaxed it for up to 12 steps, towards 0.12 eV/Å. Atoms tagged 0 stayed where the potentials put them, and those tagged 2 moved as one body. The undoped stacks' and crystalline oxides' values were calculated beforehand in the DFT code, with the same PAW files. A threshold shift is the vacuum step of a blank, which is the same stack with a layer of HfO₂, less this stack's.", "check_against_measurements": "This method missed its check: for six elements, differences between mean shifts were 0.32 V off, where 0.25 was allowed and predicting no change gives 0.44. That supports a large change's direction, and not its size. The other quantities are unchecked. Measured with Al alone, in other stacks: +40 mV for each 10¹⁴/cm² (Suarez-Segovia et al., IEEE Electron Device Letters), and +0.12 V for 0.56 nm of its oxide (Zheng et al., IEEE Transactions on Electron Devices, 2022).", "limits": "There is no silicon channel, gate metal or fixed charge, and the layer was put at the interface by hand. The potentials have no explicit long-range electrostatics. PET-MAD's energies favour large dipoles more than r²SCAN's do, so it probably exaggerates differences between layers. The slab's free faces can set its gap. The melt's height is fixed by an assumed volume for each oxide, which the added thickness mostly repeats.", "note": "This is one small glass. Its step scatters from glass to glass by 0.6 to 1.2 V, depending on the layer, so only the mean of many is a prediction. A state's shares are as the DFT code divides it among the atoms, and another division would give other shares.", "zero_of_the_shifts": "The blank only adds HfO₂ to HfO₂, which should shift nothing, yet its vacuum step lies 0.26 ± 0.05 V from that of the stack with no layer, for an unknown cause. So the zero of these shifts is unsure by about that much, and those from the blank were mostly more negative than the measured ones. This layer's mean shift is negative from the blank and positive from the stack with no layer, so the calculation doesn't show which way it moves a threshold.", "threshold_shift_of_all_cells_V": {"mean": -0.22, "standard_error": 0.081, "cells": 126, "mean_from_the_stack_with_no_layer": 0.052}, "r2SCAN": {"vacuum_step_hafnia_less_silica_eV": -0.942, "slab_gap_eV": 4.215, "highest_filled_state_shares": {"O": 0.95, "Si": 0.01, "Hf": 0.01, "La": 0.02, "Al": 0.01}, "lowest_empty_state_shares": {"O": 0.39, "Si": 0.0, "Hf": 0.6, "La": 0.0, "Al": 0.0}, "threshold_shift_V": -0.486, "largest_force_left_eV_per_angstrom": 0.063, "dopants": {"Al": {"effective_coordination_number": 4.25, "oxygen_bond_angstrom": 1.808, "share_of_its_oxygens_on_Si": 0.25, "share_of_its_oxygens_on_Hf": 0.7}, "La": {"effective_coordination_number": 6.77, "oxygen_bond_angstrom": 2.543, "share_of_its_oxygens_on_Si": 0.5, "share_of_its_oxygens_on_Hf": 0.62}}, "Si_O_Si_bridges": 44, "oxygens_on_one_Si": 8, "O_O_bonds": 0}, "structure_from_the_learned_potentials": {"cell_angstrom": [10.5, 10.5, 29.0], "elements": "O Si Si Si O O O Si O O O Si Si O Si O Si Si Si O Si O O Si O O O Si Si O O O O O Si O O Si O O Si O O O O Si O O Si O O O O Si O Si O O O Si Si O O Si O O O O O O O O O O O O O O O Hf O O O Hf O O O Hf O O Hf O Hf O O O O Hf O O O Hf O O Hf O O Hf Hf Hf O O O Hf O Hf O O O O O Hf Hf Hf Hf O O O Hf Hf O O Hf O O O Hf Hf Hf O Hf O O O O O La O O O La O Al Al Al O O Al O Al Al O O O", "tags": "00111100000110111001000110100110001110100111110011010100111110001101111012212111111212121221211121122221122121122121221212122111122212221121222111111111111111111111", "positions_angstrom": [[3.377, 3.662, 6.085], [4.443, 4.417, 7.069], [7.243, 6.682, 9.24], [5.582, 9.8, 14.779], [7.802, 7.249, 12.876], [0.288, 7.291, 17.882], [4.053, 10.207, 8.534], [3.452, 9.07, 7.531], [10.32, 10.194, 5.899], [0.429, 7.787, 7.182], [9.6, 4.135, 7.397], [3.841, 8.89, 12.164], [4.832, 0.284, 9.871], [0.727, 4.237, 5.442], [4.975, 5.103, 14.218], [4.586, 1.919, 10.071], [1.223, 7.588, 11.489], [1.226, 7.245, 8.53], [0.24, 4.218, 8.515], [3.741, 5.899, 13.461], [5.361, 7.169, 7.014], [0.87, 9.965, 8.354], [9.397, 2.346, 5.408], [8.98, 8.335, 12.688], [0.623, 1.239, 10.301], [4.699, 8.564, 6.627], [7.992, 2.838, 13.83], [9.644, 3.925, 5.81], [10.428, 0.563, 9.029], [2.215, 8.666, 12.248], [8.99, 10.474, 9.452], [4.219, 6.012, 6.946], [7.773, 5.666, 8.041], [6.551, 6.678, 6.022], [0.708, 2.745, 10.907], [4.243, 4.676, 11.061], [10.298, 3.713, 9.958], [0.819, 9.331, 6.854], [5.871, 8.353, 15.455], [2.749, 7.837, 8.369], [1.814, 3.294, 6.288], [8.07, 8.051, 9.56], [4.403, 9.312, 13.663], [5.079, 0.325, 15.94], [6.26, 5.23, 13.213], [3.643, 5.99, 11.822], [6.019, 4.172, 6.676], [0.948, 5.666, 8.627], [7.878, 9.57, 10.146], [6.41, 10.286, 9.9], [9.992, 1.498, 7.776], [10.306, 7.547, 12.22], [1.41, 1.772, 5.878], [3.796, 3.388, 10.084], [2.364, 9.515, 6.403], [7.235, 5.285, 6.532], [4.395, 7.446, 11.571], [2.282, 3.143, 10.682], [0.802, 7.879, 9.962], [9.335, 3.533, 13.336], [7.499, 5.768, 12.295], [4.112, 3.984, 8.594], [5.928, 7.349, 8.541], [10.37, 1.303, 6.194], [7.14, 5.881, 10.676], [10.482, 2.821, 12.35], [1.483, 3.366, 7.886], [8.333, 9.47, 11.711], [4.162, 10.097, 11.173], [8.843, 4.885, 12.533], [2.055, 6.18, 11.507], [8.346, 4.826, 5.415], [1.425, 9.42, 16.199], [3.384, 5.23, 21.774], [10.383, 10.479, 21.771], [8.735, 3.804, 19.289], [6.883, 7.758, 21.584], [6.591, 6.695, 17.85], [5.394, 3.836, 19.502], [3.405, 7.971, 19.441], [5.056, 6.593, 19.929], [1.644, 1.455, 19.91], [5.055, 9.179, 19.744], [10.384, 3.756, 23.16], [0.419, 1.859, 17.534], [8.632, 2.463, 23.532], [10.118, 9.86, 18.106], [1.633, 1.093, 22.054], [3.539, 9.232, 17.699], [5.132, 7.715, 23.54], [3.384, 3.755, 23.157], [2.05, 2.178, 15.413], [5.135, 1.092, 22.054], [0.958, 4.133, 19.574], [1.695, 9.253, 19.508], [7.037, 1.243, 17.839], [3.382, 2.504, 21.571], [10.205, 8.352, 16.196], [5.205, 1.338, 19.836], [1.637, 4.903, 23.591], [3.383, 10.477, 21.768], [8.633, 6.348, 22.071], [1.633, 2.462, 23.525], [0.739, 6.908, 15.174], [1.55, 5.468, 18.296], [8.634, 10.159, 23.588], [10.384, 5.232, 21.779], [6.706, 7.908, 19.547], [10.382, 9.012, 23.167], [1.688, 0.045, 17.901], [1.669, 6.708, 19.952], [5.133, 2.461, 23.526], [10.376, 2.508, 21.573], [8.489, 5.488, 17.973], [5.134, 4.902, 23.59], [10.356, 8.294, 19.554], [10.374, 7.759, 21.585], [8.631, 7.716, 23.546], [8.451, 9.092, 19.723], [6.882, 2.506, 21.572], [10.298, 4.888, 17.164], [8.633, 1.096, 22.057], [7.037, 2.703, 19.316], [5.136, 6.344, 22.068], [6.885, 3.755, 23.159], [9.564, 1.211, 15.198], [8.668, 1.243, 19.802], [7.027, 4.129, 17.475], [5.078, 0.048, 18.135], [3.384, 9.011, 23.163], [6.885, 5.231, 21.776], [1.635, 10.158, 23.585], [10.403, 2.533, 19.406], [5.132, 10.158, 23.586], [1.631, 7.716, 23.538], [8.635, 4.904, 23.592], [5.037, 5.085, 17.86], [3.539, 2.633, 19.486], [6.884, 9.01, 23.166], [3.21, 4.375, 18.614], [1.634, 6.345, 22.068], [6.884, 10.478, 21.771], [3.381, 7.756, 21.583], [8.607, 6.562, 19.733], [5.035, 5.752, 15.699], [2.216, 4.866, 16.076], [3.161, 7.633, 15.719], [10.301, 3.843, 14.695], [6.744, 9.236, 17.946], [9.423, 9.06, 14.061], [6.525, 2.437, 15.586], [4.617, 3.307, 16.863], [0.366, 2.181, 15.741], [0.548, 5.204, 15.555], [8.553, 10.417, 14.782], [3.362, 1.247, 18.037], [8.587, 6.941, 16.414], [3.242, 3.377, 15.715], [8.4, 9.489, 16.294], [7.178, 8.047, 16.596], [8.335, 10.375, 18.41], [3.374, 6.675, 17.814], [4.515, 3.552, 14.364], [6.888, 0.084, 14.194]]}, "structure_after_r2SCAN": {"cell_angstrom": [10.5, 10.5, 29.0], "elements": "O Si Si Si O O O Si O O O Si Si O Si O Si Si Si O Si O O Si O O O Si Si O O O O O Si O O Si O O Si O O O O Si O O Si O O O O Si O Si O O O Si Si O O Si O O O O O O O O O O O O O O O Hf O O O Hf O O O Hf O O Hf O Hf O O O O Hf O O O Hf O O Hf O O Hf Hf Hf O O O Hf O Hf O O O O O Hf Hf Hf Hf O O O Hf Hf O O Hf O O O Hf Hf Hf O Hf O O O O O La O O O La O Al Al Al O O Al O Al Al O O O", "tags": "00111100000110111001000110100110001110100111110011010100111110001101111012212111111212121221211121122221122121122121221212122111122212221121222111111111111111111111", "positions_angstrom": [[3.377, 3.662, 6.085], [4.443, 4.417, 7.069], [7.246, 6.677, 9.22], [5.602, 9.395, 14.635], [7.79, 7.068, 12.84], [0.39, 6.816, 17.638], [4.053, 10.207, 8.534], [3.452, 9.07, 7.531], [10.32, 10.194, 5.899], [0.429, 7.787, 7.182], [9.6, 4.135, 7.397], [3.798, 8.762, 12.052], [4.843, 0.236, 9.875], [0.727, 4.237, 5.442], [4.944, 4.819, 14.008], [4.62, 1.869, 10.051], [1.198, 7.454, 11.431], [1.226, 7.245, 8.53], [0.24, 4.218, 8.515], [3.762, 5.782, 13.339], [5.361, 7.169, 7.014], [0.87, 9.965, 8.354], [9.397, 2.346, 5.408], [8.984, 8.124, 12.616], [0.709, 1.197, 10.254], [4.699, 8.564, 6.627], [7.904, 2.558, 13.538], [9.644, 3.925, 5.81], [10.428, 0.563, 9.029], [2.18, 8.531, 12.186], [8.996, 10.49, 9.499], [4.219, 6.012, 6.946], [7.773, 5.666, 8.041], [6.551, 6.678, 6.022], [0.753, 2.69, 10.865], [4.301, 4.596, 11.015], [10.325, 3.671, 9.946], [0.819, 9.331, 6.854], [5.919, 7.92, 15.212], [2.749, 7.837, 8.369], [1.814, 3.294, 6.288], [8.095, 8.034, 9.505], [4.396, 9.04, 13.544], [5.062, -0.123, 15.796], [6.247, 5.01, 13.058], [3.641, 5.902, 11.706], [6.019, 4.172, 6.676], [0.948, 5.666, 8.627], [7.9, 9.528, 10.147], [6.418, 10.228, 9.932], [9.992, 1.498, 7.776], [10.277, 7.299, 12.131], [1.41, 1.772, 5.878], [3.826, 3.326, 10.06], [2.364, 9.515, 6.403], [7.235, 5.285, 6.532], [4.358, 7.353, 11.402], [2.319, 3.106, 10.67], [0.773, 7.878, 9.94], [9.256, 3.303, 13.188], [7.494, 5.602, 12.212], [4.112, 3.984, 8.594], [5.928, 7.349, 8.541], [10.37, 1.303, 6.194], [7.15, 5.824, 10.612], [10.481, 2.665, 12.27], [1.483, 3.366, 7.886], [8.371, 9.316, 11.695], [4.126, 10.029, 11.142], [8.823, 4.706, 12.441], [2.054, 6.062, 11.378], [8.346, 4.826, 5.415], [1.441, 9.006, 15.978], [3.382, 4.622, 21.518], [10.38, 9.871, 21.515], [8.743, 3.244, 19.02], [6.88, 7.149, 21.328], [6.623, 6.173, 17.608], [5.375, 3.25, 19.204], [3.401, 7.437, 19.225], [5.068, 6.008, 19.668], [1.626, 0.844, 19.654], [5.046, 8.623, 19.55], [10.381, 3.148, 22.904], [0.468, 1.374, 17.308], [8.629, 1.854, 23.275], [10.182, 9.364, 17.924], [1.631, 0.484, 21.798], [3.512, 8.746, 17.514], [5.13, 7.106, 23.284], [3.382, 3.146, 22.901], [1.944, 1.877, 15.058], [5.132, 0.483, 21.798], [1.052, 3.527, 19.342], [1.716, 8.703, 19.337], [7.019, 0.72, 17.61], [3.379, 1.895, 21.315], [10.232, 7.937, 16.022], [5.18, 0.787, 19.613], [1.635, 4.294, 23.335], [3.381, 9.868, 21.512], [8.631, 5.74, 21.815], [1.63, 1.854, 23.269], [0.721, 6.526, 14.937], [1.578, 4.932, 18.076], [8.631, 9.551, 23.332], [10.382, 4.624, 21.522], [6.684, 7.37, 19.309], [10.38, 8.403, 22.911], [1.718, -0.449, 17.747], [1.666, 6.141, 19.718], [5.131, 1.853, 23.27], [10.373, 1.899, 21.317], [8.478, 4.96, 17.748], [5.131, 4.293, 23.334], [10.389, 7.757, 19.328], [10.372, 7.15, 21.329], [8.628, 7.108, 23.29], [8.45, 8.512, 19.404], [6.88, 1.897, 21.316], [10.316, 4.423, 16.982], [8.63, 0.487, 21.801], [7.038, 2.14, 19.087], [5.133, 5.735, 21.812], [6.882, 3.146, 22.903], [9.375, 0.977, 15.138], [8.664, 0.67, 19.549], [7.024, 3.612, 17.214], [5.072, -0.46, 17.932], [3.381, 8.402, 22.907], [6.883, 4.622, 21.52], [1.632, 9.549, 23.329], [10.404, 1.989, 19.174], [5.13, 9.549, 23.33], [1.628, 7.107, 23.282], [8.633, 4.295, 23.336], [5.033, 4.581, 17.597], [3.511, 2.127, 19.25], [6.881, 8.401, 22.91], [3.23, 3.835, 18.3], [1.631, 5.736, 21.812], [6.882, 9.869, 21.515], [3.379, 7.147, 21.327], [8.62, 5.975, 19.501], [5.049, 5.349, 15.524], [2.194, 4.497, 15.825], [3.123, 7.218, 15.532], [10.162, 3.532, 14.577], [6.662, 8.695, 17.714], [9.476, 8.791, 14.002], [6.496, 2.046, 15.339], [4.592, 2.877, 16.473], [0.306, 1.831, 15.561], [0.516, 4.847, 15.365], [8.536, 10.073, 14.746], [3.374, 0.792, 17.778], [8.625, 6.509, 16.218], [3.188, 3.015, 15.37], [8.411, 9.093, 16.228], [7.173, 7.543, 16.388], [8.345, 9.83, 18.115], [3.385, 6.174, 17.598], [4.395, 3.298, 13.998], [6.907, -0.299, 14.082]]}, "run_times": ["melt and quench of 2 cells with the learned potential PET-MAD, 64 runs (164 atoms): 3,128 to 5,920 s each on 4 vCPUs (AMD EPYC).", "r²SCAN relaxation, 128 runs (164 atoms): 128 to 1,549 s each on 16 vCPUs (AMD EPYC, Intel Xeon).", "HSE06 single point, 4 runs (164 atoms): 584 to 747 s each on 16 vCPUs (Intel Xeon)."]}